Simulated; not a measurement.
{"formula": "Ta2S3", "space_group": "P2_1/m", "property": "band gap", "method": {"name": "HSE06, without phonons or spin–orbit coupling, but for the values that name the coupling", "program": "dft", "known_error": "In our tests HSE06 closed several narrow gaps, of up to 0.3 eV, and an optical one of 0.75 eV. A zero can also be false where the real crystal has a lower symmetry."}, "notes": ["The calculation keeps the crystal's symmetry, so it could miss a gap that needs orbitals or charges to order, or atoms to pair."], "structure": {"cell": {"a": 6.217, "b": 3.326, "c": 8.853, "beta": 102.96}, "sites": [["Ta", "2e", 0.1191, 0.25, 0.1373], ["Ta", "2e", 0.3159, 0.25, 0.5072], ["S", "2e", 0.5212, 0.25, 0.3002], ["S", "2e", 0.736, 0.25, 0.0137], ["S", "2e", 0.9648, 0.25, 0.6556]], "relaxed_in": "r²SCAN", "starting_structure": "a calculated one, made by putting other elements into a structure from the Materials Project or the Crystallography Open Database and relaxing it with the learned potential PET-OMat"}, "values": {"band_gap_eV": 0.0, "band_gap_with_spin_orbit_eV": 0.0}, "ground_state": {"method": "r²SCAN", "program": "dft", "energy_above_hull_meV_per_atom": 64, "band_gap_eV": 0.0, "band_gap_with_spin_orbit_eV": 0.0, "magnetic_order": "none"}, "notes_on_the_results": {"notes": ["When HSE06 is made self-consistent with spin–orbit coupling, there is still no gap.", "The remaining notes are on the crystal's structure and ground state.", "The crystal lies 64 meV per atom above another structure of this formula, one built by analogy with a form of Ta₃NbS₆, in space group P6_322."]}, "run_times": {"this_property": ["HSE06 single point with band energies (10 atoms, 80 k-points, bands at 13 k-points): 92 s on 16 vCPUs (AMD EPYC).", "HSE06 single point (10 atoms, 80 k-points): 53 s on 16 vCPUs (Intel Xeon).", "r²SCAN+SOC single point with band energies (10 atoms, 150 k-points, with a search for the band edges over many further k-points): 26 s on 16 vCPUs (AMD EPYC).", "HSE06+SOC single point with band energies (10 atoms, 80 k-points, bands at 3 k-points): 29 min on 16 vCPUs (AMD EPYC).", "Together these used 8.5 vCPU-hours."]}}